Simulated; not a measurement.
{"formula": "MgZn3W4O16", "space_group": "P2", "property": "orbital make-up of the electronic states", "method": {"name": "r²SCAN, with Löwdin's projections of the states", "program": "our DFT code", "known_error": "In our tests on 61 crystals, our DFT code and VASP agreed within 0.05 eV on a centre and 1 point on a share nine times in ten, but another choice of orbitals often changes a share by 10 to 60% of itself, and typically moves a centre by 0.1 eV, or by 0.3 for an early metal's d and 0.7 for a metal's p."}, "notes": ["Our DFT code projects the states on free atoms' orbitals, made orthogonal by Löwdin's method, and our own script averages over energy, so counts and shares are approximate.", "A shell's centre is the mean energy of the middle 80% of its filled states, over all its element's atoms, and its marks are the means around their 10% and 90% points. Its count includes its share of the bonds, so a formally empty shell has one too.", "What a shell has below the lowest energy that is counted, as in the 2s bands of N, O and F, is left out, so its count can be short.", "In our tests against measurement (in arXiv:1505.05245 and arXiv:2007.11150), r²SCAN put the d states of Zn and Cd 1.6 to 3.2 eV too high.", "Energies are from the valence-band top, and states are counted down to −12 eV, or −17 for Zn 3d. A shell may have gaps between its marks, so its centre is a mean and needn't be a level. Weight in a distant band can pull a mark far out, and the centre too.", "The shares of the highest filled and the lowest empty state are means over any states that are degenerate with them. Those within 0.3 eV can differ, since a flatter band nearby can outweigh that state.", "The rest of the states lies in shells that aren't named, such as most elements' outer s, or in no orbital, as between the atoms. Most metals' empty p shells aren't projected on, so their neighbours' counts and shares take in part of that weight.", "These states are calculated without spin–orbit coupling, which would split W 5d.", "The remaining notes are on the crystal's structure and ground state.", "In a wide-gap oxide of Ti, V, Nb, Ta, Mo or W, the gap in r²SCAN is typically 0 to 15% below the measured edge of absorption, by our tests."], "structure": {"cell": {"a": 6.757, "b": 5.714, "c": 6.815, "beta": 92.84}, "sites": [["Mg", "1a", 0, 0.0008, 0], ["Zn", "1d", 0.5, 0.0108, 0.5], ["Zn", "2e", 0.2513, 0.6512, 0.7499], ["W", "1b", 0, 0.1482, 0.5], ["W", "1c", 0.5, 0.1477, 0], ["W", "2e", 0.2488, 0.5138, 0.2502], ["O", "2e", 0.0456, 0.7092, 0.1969], ["O", "2e", 0.0491, 0.2247, 0.2353], ["O", "2e", 0.2012, 0.4382, 0.5156], ["O", "2e", 0.2047, 0.9552, 0.5519], ["O", "2e", 0.2957, 0.9554, 0.9484], ["O", "2e", 0.2981, 0.4375, 0.985], ["O", "2e", 0.4517, 0.2255, 0.2651], ["O", "2e", 0.4536, 0.7066, 0.3018]], "relaxed_in": "r²SCAN", "starting_structure": "a guess, made by putting other elements into another crystal's structure, and relaxing or resizing it with learned potentials"}, "values": {"filled_shells": {"Zn 3d": {"electrons_per_atom": 9.9, "centre_eV": -3.99, "lower_mark_eV": -5.3, "upper_mark_eV": -2.0}, "W 5d": {"electrons_per_atom": 3.0, "centre_eV": -4.19, "lower_mark_eV": -5.8, "upper_mark_eV": -1.9}, "O 2p": {"electrons_per_atom": 4.9, "centre_eV": -2.6, "lower_mark_eV": -5.4, "upper_mark_eV": -0.5}}, "shares_within_0.3_eV_of_the_valence_band_top_percent": {"O 2p": 88, "Zn 3d": 9, "W 5d": 1, "the rest": 2}, "shares_within_0.3_eV_of_the_conduction_band_bottom_percent": {"W 5d": 69, "O 2p": 19, "the rest": 12}, "shares_of_the_highest_filled_state_percent": {"O 2p": 91, "Zn 3d": 6, "W 5d": 1, "the rest": 1}, "shares_of_the_lowest_empty_state_percent": {"W 5d": 71, "O 2p": 16, "the rest": 13}}, "ground_state": {"method": "r²SCAN", "program": "our DFT code", "energy_above_hull_meV_per_atom": 0, "magnetic_order": "none"}, "run_times": {"this_property": ["Our DFT code, r²SCAN single point with density of states (24 atoms, 80 k-points, 720-point k-mesh for the density of states): 2.1 min on 16 vCPUs (AMD EPYC)."]}}